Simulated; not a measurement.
{"formula": "PaTl3Po4", "space_group": "Cmmm", "property": "spin–orbit splittings at the band edges", "method": {"name": "r²SCAN with spin–orbit coupling", "program": "dft", "known_error": "In our tests on 11 semiconductors with no atom heavier than tellurium, r²SCAN's split-off energies were typically 5% under the measured ones (in Carrier and Wei, arXiv:cond-mat/0403409), while its gaps are usually too narrow, and its spin splittings have had only one test against measurement (Sakano et al., arXiv:1205.3005)."}, "notes": ["The bands, and so the gap, were made self-consistent with spin–orbit coupling, with no atom moved.", "The remaining notes are on the crystal's structure and ground state.", "Nearly all the compounds of Po from which the hull is built are copies of like elements' compounds, so a missing competing phase is likelier than usual.", "Few compounds of Pa have been made, so a missing competing phase is likelier than usual.", "Without spin–orbit coupling, the gap in r²SCAN+rVV10 of a compound of Pb, Bi or Po can be far wider than the real one, as it is in PbTe and Bi₂Te₃.", "With spin–orbit coupling a gap in r²SCAN+rVV10 is usually too narrow, so it needn't be nearer the real one than the gap without."], "structure": {"cell": {"a": 9.827, "b": 13.385, "c": 4.6}, "sites": [["Pa", "2a", 0, 0, 0], ["Tl", "2b", 0.5, 0, 0], ["Tl", "4f", 0.25, 0.25, 0.5], ["Po", "4h", 0.2198, 0, 0.5], ["Po", "4i", 0, 0.2255, 0]], "relaxed_in": "r²SCAN+rVV10", "starting_structure": "a guess, made by putting other elements into another crystal's structure, with its cell estimated from like compounds, by learned potentials and a fit to DFT's volumes"}, "values": {"r²SCAN_gap_without_the_coupling_eV": 0.12, "r²SCAN_gap_with_the_coupling_eV": 0.0}, "ground_state": {"method": "r²SCAN+rVV10", "program": "dft", "energy_above_hull_meV_per_atom": 22, "magnetic_order": "none"}, "notes_on_the_results": {"notes": ["With the coupling any gap is under 0.05 eV in this functional, so there are no band edges to tell of.", "HSE06 with the coupling keeps a gap, of 0.17 eV.", "The remaining notes are on the crystal's structure and ground state.", "Spin–orbit coupling takes the ground state's density of states at the Fermi level from 0.00 to 0.57 per eV per atom."]}, "run_times": {"this_property": ["r²SCAN single point, 2 runs (8 atoms): 18 s (32 k-points) and 51 s (120 k-points) on 4 vCPUs (Intel Xeon).", "r²SCAN single point with band energies (8 atoms, 80 k-points, bands at 87 k-points): 17 s on 16 vCPUs (Intel Xeon).", "r²SCAN single point with band energies (8 atoms, 80 k-points, bands at 9 k-points): 32 s on 4 vCPUs (Intel Xeon).", "r²SCAN+SOC single point with band energies (8 atoms, 54 k-points, with a search for the band edges over many further k-points): 7.1 min on 16 vCPUs (Intel Xeon).", "Together these used 2.1 vCPU-hours."]}}